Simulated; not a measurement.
{"formula": "C8H6Br2Cl2CuN4", "space_group": "P2_1/c", "property": "phonon spectrum", "method": {"name": "harmonic phonons by finite displacements in r²SCAN+rVV10", "program": "The DFT code for the forces and phonopy 4.13 for the interpolation, with our own scripts for the force constants and sums", "known_error": "In our tests of r²SCAN on magnetic insulators, mostly with a U, the highest optical frequency at Γ, without any longitudinal shift, was typically 1% from the measured one and at worst 35% (17 crystals), and the entropy, which lacks the spins' part, up to 22% too low (4)."}, "notes": ["The force constants are from frozen waves at 8 distinct wavevectors, on a superlattice that is at least 7 Å across.", "The LO–TO splitting is from Born charges and ε∞ found by perturbation theory with PBEsol+U, on the crystal as relaxed in PBEsol+U, with a U of 7 eV on Cu, so the longitudinal modes and the highest frequency are less sure than the rest.", "The sums over the modes are given whether or not the crystal survives to each temperature, and leave out anharmonicity, thermal expansion and the spins' part.", "An instability between the calculated wavevectors could be missed, as could a weak one to a uniform strain.", "The Debye temperature is that of a Debye spectrum with the same mean frequency, and can lie far from the usual one, which rests on the sound waves.", "The dispersion's lines are in the reciprocal axes of the conventional cell, and run from Γ up to the wave that doubles the primitive cell. A point with * is interpolated, which is least sure for the lowest branches, and can make a real mode imaginary. At ζ = 0 the longitudinal modes have their shift for that direction. On a superlattice under 10 Å across, a low mode with * can be off by half or more, as one was in our test of HfVGe. Only the lowest and the highest modes are listed, and … stands for the rest.", "Wavevectors q are in the reciprocal axes of the conventional cell.", "The remaining notes are on the crystal's structure and ground state.", "r²SCAN binds monovalent Cu in halides too weakly against divalent Cu and the metal, by 0.3 to 0.5 eV for each Cu atom in our tests against measurement. So it makes the real CuCl, CuBr and CuI unstable, and halides with less Cu too stable.", "Without a U, the gap in r²SCAN+rVV10 of a compound with moments on an open d shell can be several times too narrow.", "r²SCAN+rVV10 can choose the wrong magnetic order, or give one to a crystal that really has none."], "caution": "Some of these results are doubtful; see the notes after them.", "values": {"has_imaginary_modes": null, "highest_frequency_cm-1": 3207, "optical_frequencies_at_gamma_cm-1": [22, 36, 41, 41, 46, 51, 52, 53, 56, 60, 63, 63, 64, 69, 76, 78, 82, 86, 88, 100, 107, 110, 117, 127, 132, 134, 141, 166, 168, 169, 170, 176, 181, 191, 193, 208, 209, 211, 213, 238, 239, 253, 256, 342, 349, 349, 356, 430, 430, 431, 431, 437, 438, 439, 439, 518, 520, 522, 524, 655, 655, 659, 660, 752, 752, 754, 754, 778, 780, 785, 790, 869, 869, 869, 871, 923, 924, 924, 924, 999, 999, 1000, 1000, 1031, 1031, 1032, 1033, 1082, 1082, 1083, 1085, 1150, 1154, 1159, 1164, 1175, 1178, 1179, 1183, 1259, 1260, 1260, 1260, 1308, 1308, 1310, 1312, 1409, 1409, 1412, 1418, 1473, 1474, 1478, 1481, 1543, 1545, 1545, 1548, 1593, 1594, 1595, 1596, 3176, 3176, 3176, 3176, 3194, 3194, 3195, 3195, 3206, 3207, 3207, 3207], "frequencies_at_zone_boundary_cm-1": {"q = (0, 0, 1/2)": [14, 14, 26, 26, 32, 32, 40, 40, 48, 48, 59, 59, 62, 62, 64, 64, 75, 75, 76, 76, 87, 87, 105, 105, 112, 112, 131, 131, 138, 138, 167, 167, 171, 171, 179, 179, 192, 192, 208, 208, 212, 212, 239, 239, 255, 255, 344, 344, 354, 354, 430, 430, 431, 431, 437, 437, 439, 439, 519, 519, 523, 523, 655, 655, 659, 659, 752, 752, 754, 754, 779, 779, 788, 788, 869, 869, 870, 870, 924, 924, 924, 924, 999, 999, 1000, 1000, 1031, 1031, 1032, 1032, 1082, 1082, 1084, 1084, 1152, 1152, 1162, 1162, 1176, 1176, 1182, 1182, 1259, 1259, 1260, 1260, 1309, 1309, 1310, 1310, 1409, 1409, 1416, 1416, 1473, 1473, 1480, 1480, 1544, 1544, 1547, 1547, 1594, 1594, 1596, 1596, 3176, 3176, 3176, 3176, 3194, 3194, 3195, 3195, 3206, 3206, 3207, 3207], "q = (0, 1/2, 1/2)": [16, 16, 34, 34, 35, 35, 50, 50, 52, 52, 59, 59, 60, 60, 62, 62, 78, 78, 82, 82, 87, 87, 100, 100, 110, 110, 127, 127, 138, 138, 165, 165, 171, 171, 181, 181, 188, 188, 208, 208, 212, 212, 241, 241, 252, 252, 343, 343, 355, 355, 429, 429, 432, 432, 438, 438, 439, 439, 519, 519, 524, 524, 655, 655, 659, 659, 753, 753, 754, 754, 783, 783, 784, 784, 870, 870, 870, 870, 924, 924, 924, 924, 999, 999, 999, 999, 1031, 1031, 1033, 1033, 1082, 1082, 1084, 1084, 1156, 1156, 1161, 1161, 1180, 1180, 1181, 1181, 1259, 1259, 1260, 1260, 1310, 1310, 1310, 1310, 1409, 1409, 1415, 1415, 1477, 1477, 1478, 1478, 1545, 1545, 1545, 1545, 1594, 1594, 1595, 1595, 3176, 3176, 3176, 3176, 3194, 3194, 3195, 3195, 3206, 3206, 3207, 3207], "q = (0, 1/2, 0)": [16, 16, 36, 36, 39, 39, 44, 44, 52, 52, 59, 59, 59, 59, 66, 66, 78, 78, 83, 83, 86, 86, 100, 100, 111, 111, 127, 127, 139, 139, 164, 164, 171, 171, 180, 180, 189, 189, 208, 208, 212, 212, 241, 241, 252, 252, 343, 343, 355, 355, 429, 429, 432, 432, 438, 438, 439, 439, 519, 519, 524, 524, 655, 655, 659, 659, 753, 753, 754, 754, 783, 783, 784, 784, 869, 869, 870, 870, 923, 923, 924, 924, 999, 999, 999, 999, 1031, 1031, 1032, 1032, 1082, 1082, 1085, 1085, 1156, 1156, 1161, 1161, 1179, 1179, 1181, 1181, 1259, 1259, 1260, 1260, 1308, 1308, 1312, 1312, 1409, 1409, 1416, 1416, 1476, 1476, 1478, 1478, 1545, 1545, 1546, 1546, 1594, 1594, 1595, 1595, 3176, 3176, 3176, 3176, 3194, 3194, 3195, 3195, 3206, 3206, 3207, 3207], "q = (1/2, 0, 0)": [34, 40, 46, 46, 54, 57, 61, 64, 65, 68, 72, 76, 78, 80, 83, 87, 90, 90, 92, 93, 94, 99, 103, 106, 108, 111, 112, 115, 135, 142, 174, 175, 175, 180, 188, 189, 195, 197, 209, 211, 216, 216, 238, 241, 250, 251, 341, 347, 349, 354, 430, 433, 433, 434, 438, 439, 440, 440, 520, 523, 524, 527, 654, 654, 658, 659, 754, 754, 757, 758, 776, 777, 780, 782, 869, 871, 873, 874, 926, 926, 928, 930, 1001, 1001, 1002, 1002, 1030, 1030, 1031, 1031, 1078, 1080, 1081, 1082, 1147, 1148, 1156, 1158, 1175, 1175, 1177, 1178, 1256, 1256, 1257, 1257, 1307, 1308, 1308, 1308, 1408, 1409, 1410, 1412, 1472, 1473, 1478, 1478, 1542, 1543, 1544, 1545, 1593, 1593, 1594, 1594, 3176, 3176, 3176, 3176, 3194, 3194, 3194, 3194, 3206, 3206, 3206, 3206], "q = (1/2, 0, 1/2)": [40, 40, 43, 43, 56, 56, 63, 63, 65, 65, 75, 75, 79, 79, 84, 84, 88, 88, 93, 93, 97, 97, 105, 105, 109, 109, 114, 114, 139, 139, 174, 174, 178, 178, 189, 189, 196, 196, 210, 210, 216, 216, 239, 239, 250, 250, 343, 343, 352, 352, 431, 431, 434, 434, 438, 438, 440, 440, 521, 521, 526, 526, 654, 654, 659, 659, 754, 754, 758, 758, 776, 776, 781, 781, 870, 870, 874, 874, 926, 926, 929, 929, 1001, 1001, 1002, 1002, 1030, 1030, 1031, 1031, 1079, 1079, 1081, 1081, 1147, 1147, 1157, 1157, 1175, 1175, 1177, 1177, 1256, 1256, 1257, 1257, 1308, 1308, 1308, 1308, 1408, 1408, 1411, 1411, 1473, 1473, 1478, 1478, 1543, 1543, 1545, 1545, 1593, 1593, 1594, 1594, 3176, 3176, 3176, 3176, 3194, 3194, 3194, 3194, 3206, 3206, 3206, 3206], "q = (1/2, 1/2, 0)": [47, 47, 54, 54, 58, 58, 61, 61, 67, 67, 69, 69, 76, 76, 84, 84, 85, 85, 91, 91, 98, 98, 104, 104, 109, 109, 115, 115, 139, 139, 175, 175, 179, 179, 192, 192, 193, 193, 211, 211, 215, 215, 240, 240, 249, 249, 344, 344, 351, 351, 431, 431, 434, 434, 439, 439, 440, 440, 521, 521, 526, 526, 654, 654, 659, 659, 754, 754, 757, 757, 778, 778, 779, 779, 871, 871, 873, 873, 926, 926, 929, 929, 1001, 1001, 1002, 1002, 1030, 1030, 1031, 1031, 1079, 1079, 1081, 1081, 1152, 1152, 1152, 1152, 1176, 1176, 1177, 1177, 1256, 1256, 1257, 1257, 1308, 1308, 1308, 1308, 1409, 1409, 1410, 1410, 1475, 1475, 1475, 1475, 1543, 1543, 1545, 1545, 1593, 1593, 1593, 1593, 3176, 3176, 3176, 3176, 3194, 3194, 3194, 3194, 3206, 3206, 3206, 3206], "q = (1/2, 1/2, 1/2)": [48, 48, 52, 52, 57, 57, 61, 61, 68, 68, 72, 72, 73, 73, 86, 86, 87, 87, 91, 91, 93, 93, 105, 105, 109, 109, 115, 115, 138, 138, 177, 177, 178, 178, 192, 192, 193, 193, 211, 211, 215, 215, 240, 240, 249, 249, 344, 344, 351, 351, 431, 431, 434, 434, 439, 439, 439, 439, 521, 521, 526, 526, 654, 654, 659, 659, 754, 754, 757, 757, 778, 778, 779, 779, 871, 871, 872, 872, 926, 926, 928, 928, 1001, 1001, 1002, 1002, 1030, 1030, 1031, 1031, 1079, 1079, 1081, 1081, 1152, 1152, 1152, 1152, 1176, 1176, 1176, 1176, 1256, 1256, 1257, 1257, 1308, 1308, 1308, 1308, 1409, 1409, 1410, 1410, 1475, 1475, 1475, 1475, 1543, 1543, 1545, 1545, 1593, 1593, 1593, 1593, 3176, 3176, 3176, 3176, 3194, 3194, 3194, 3194, 3206, 3206, 3206, 3206]}, "dispersion_cm-1": {"(ζ, 0, 0)": {"ζ = 0": [0, 0, 0, 22, 38, 41, 41, 48, 51, 52, 53, 56, 60, 63, 63, 64, 76, "…", 3195, 3195, 3206, 3207, 3207, 3207], "ζ = 1/4*": [26, 27, 35, 42, 45, 49, 54, 56, 59, 61, 66, 70, 72, 73, 78, "…", 3195, 3195, 3206, 3206, 3207, 3207], "ζ = 1/2": [34, 40, 46, 46, 54, 57, 61, 64, 65, 68, 72, 76, 78, 80, 83, "…", 3194, 3194, 3206, 3206, 3206, 3206]}, "(0, ζ, 0)": {"ζ = 0": [0, 0, 0, 22, 36, 41, 42, 46, 51, 52, 53, 56, 61, 63, 63, 64, 69, "…", 3195, 3195, 3206, 3207, 3207, 3207], "ζ = 1/4*": [9, 20, 22, 34, 35, 39, 44, 45, 50, 51, 52, 58, 59, 62, 66, "…", 3195, 3206, 3206, 3207, 3207], "ζ = 1/2": [17, 17, 36, 36, 39, 39, 44, 44, 52, 52, 59, 59, 59, 59, 66, 66, 78, 78, 83, 83, 86, 86, 100, 100, 111, 111, 127, 127, 139, 139, "…", 3176, 3176, 3194, 3194, 3195, 3195, 3206, 3206, 3207, 3207]}, "(0, 0, ζ)": {"ζ = 0": [0, 0, 0, 22, 37, 41, 41, 47, 51, 52, 53, 56, 60, 63, 63, 64, 70, "…", 3195, 3195, 3206, 3207, 3207, 3207], "ζ = 1/4*": [8, 14, 17, 20, 35, 39, 42, 42, 48, 51, 56, 58, 60, 63, 64, 64, "…", 3195, 3195, 3206, 3207, 3207, 3207], "ζ = 1/2": [14, 14, 26, 26, 32, 32, 40, 40, 49, 49, 59, 59, 62, 62, 64, 64, 75, 75, 76, 76, 87, 87, 105, 105, 112, 112, 131, 131, 138, 138, "…", 3176, 3176, 3176, 3176, 3194, 3194, 3195, 3195, 3206, 3206, 3207, 3207]}}, "density_of_states": {"bin_width_cm-1": 200, "percent_of_modes": [28, 9, 9, 9, 7, 13, 6, 12, 0, 0, 0, 0, 0, 0, 0, 6, 3]}, "mean_frequency_cm-1": 891, "mean_frequency_by_element_cm-1": {"Cu": 168, "C": 852, "N": 714, "H": 1676, "Br": 102, "Cl": 199}, "debye_temperature_of_the_mean_frequency_K": 1710, "widest_gap_cm-1": 1579, "branch_groups": [{"branches": 30, "range_cm-1": [0, 142], "kinetic_energy_percent": {"Br": 33, "Cl": 25, "C": 20, "N": 12}}, {"branches": 8, "range_cm-1": [164, 197], "kinetic_energy_percent": {"C": 37, "N": 20, "Br": 18, "Cu": 10}}, {"branches": 4, "range_cm-1": [207, 217], "kinetic_energy_percent": {"C": 50, "N": 24, "H": 13}}, {"branches": 2, "range_cm-1": [238, 242], "kinetic_energy_percent": {"Cu": 69, "C": 11, "Br": 10}}, {"branches": 2, "range_cm-1": [249, 256], "kinetic_energy_percent": {"Cu": 68, "C": 12, "Br": 11}}, {"branches": 4, "range_cm-1": [341, 357], "kinetic_energy_percent": {"C": 42, "N": 30, "Cl": 18}}, {"branches": 8, "range_cm-1": [429, 440], "kinetic_energy_percent": {"C": 36, "Cl": 30, "N": 20, "H": 14}}, {"branches": 4, "range_cm-1": [518, 527], "kinetic_energy_percent": {"C": 52, "N": 41}}, {"branches": 4, "range_cm-1": [654, 660], "kinetic_energy_percent": {"N": 57, "C": 38}}, {"branches": 4, "range_cm-1": [752, 758], "kinetic_energy_percent": {"C": 44, "N": 32, "H": 25}}, {"branches": 4, "range_cm-1": [776, 790], "kinetic_energy_percent": {"C": 71, "N": 19}}, {"branches": 4, "range_cm-1": [869, 874], "kinetic_energy_percent": {"H": 71, "C": 26}}, {"branches": 4, "range_cm-1": [923, 930], "kinetic_energy_percent": {"H": 73, "C": 27}}, {"branches": 4, "range_cm-1": [999, 1002], "kinetic_energy_percent": {"H": 69, "C": 31}}, {"branches": 4, "range_cm-1": [1030, 1033], "kinetic_energy_percent": {"C": 51, "N": 39}}, {"branches": 4, "range_cm-1": [1078, 1086], "kinetic_energy_percent": {"C": 45, "N": 29, "H": 26}}, {"branches": 4, "range_cm-1": [1147, 1168], "kinetic_energy_percent": {"C": 66, "H": 28}}, {"branches": 4, "range_cm-1": [1175, 1183], "kinetic_energy_percent": {"H": 52, "C": 40}}, {"branches": 4, "range_cm-1": [1256, 1260], "kinetic_energy_percent": {"C": 56, "N": 43}}, {"branches": 4, "range_cm-1": [1307, 1312], "kinetic_energy_percent": {"H": 70, "C": 20, "N": 10}}, {"branches": 4, "range_cm-1": [1407, 1418], "kinetic_energy_percent": {"H": 49, "C": 37, "N": 14}}, {"branches": 4, "range_cm-1": [1472, 1481], "kinetic_energy_percent": {"H": 44, "C": 44, "N": 12}}, {"branches": 4, "range_cm-1": [1542, 1548], "kinetic_energy_percent": {"C": 50, "N": 46}}, {"branches": 4, "range_cm-1": [1592, 1596], "kinetic_energy_percent": {"C": 76, "H": 14}}, {"branches": 4, "range_cm-1": [3175, 3176], "kinetic_energy_percent": {"H": 92}}, {"branches": 4, "range_cm-1": [3193, 3196], "kinetic_energy_percent": {"H": 91}}, {"branches": 4, "range_cm-1": [3206, 3207], "kinetic_energy_percent": {"H": 91}}], "zero_point_energy_meV_per_atom": 165.8, "vibrational_free_energy_meV_per_atom": {"50 K": 165, "100 K": 163, "200 K": 153, "298 K": 139, "600 K": 72, "1000 K": -59}, "vibrational_entropy_J_per_K_mol_atoms": {"50 K": 2.6, "100 K": 6.3, "200 K": 11.8, "298 K": 16.1, "600 K": 26.4, "1000 K": 36.2}, "isochoric_heat_capacity_J_per_K_mol_atoms": {"50 K": 3.9, "100 K": 6.6, "200 K": 9.6, "298 K": 12.0, "600 K": 17.5, "1000 K": 20.8}, "isochoric_specific_heat_at_298_K_J_per_g_K": 0.611, "mean_on_site_force_constant_N_per_m": {"Cu": 141, "C": 775, "N": 620, "H": 232, "Br": 62, "Cl": 155}, "rms_displacement_along_one_axis_at_298_K_Å": null, "rms_displacement_along_one_axis_at_0_K_Å": null, "rms_displacement_by_axis_at_298_K_Å": null}, "structure": {"cell": {"a": 3.821, "b": 9.99, "c": 15.998, "beta": 97.86}, "sites": [["Cu", "2a", 0, 0, 0], ["C", "4e", 0.0057, 0.1236, 0.8322], ["C", "4e", 0.0133, 0.7279, 0.7257], ["C", "4e", 0.14, 0.7296, 0.0674], ["C", "4e", 0.1698, 0.6294, 0.1285], ["N", "4e", 0.0523, 0.6468, 0.5883], ["N", "4e", 0.1009, 0.6479, 0.206], ["H", "4e", 0.0434, 0.2114, 0.7105], ["H", "4e", 0.0695, 0.0225, 0.8152], ["H", "4e", 0.1867, 0.7117, 0.0032], ["Br", "4e", 0.435, 0.1324, 0.0882], ["Cl", "4e", 0.3026, 0.029, 0.6023]], "relaxed_in": "r²SCAN+rVV10", "starting_structure": "a measured one from the Crystallography Open Database"}, "ground_state": {"method": "r²SCAN+rVV10", "program": "dft", "energy_above_hull_meV_per_atom": 286, "magnetic_order": "antiferromagnetic"}, "notes_on_the_results": {"notes": ["The mode of 14 cm⁻¹ at q = (0, 0, 1/2) is within the calculation's noise of zero, and so might be imaginary.", "The optical frequencies at Γ are without the shift of the longitudinal modes, which takes none above the highest.", "The zone's boundary is listed only where a wave doubles the cell. The softest mode there has 37% of its kinetic energy on Br, 20% on Cu, 19% on C, 12% on Cl and 11% on N, and moves the atoms mostly along a.", "A mode at Γ or on the zone's boundary is too soft, beside the calculation's noise, to be sure of its frequency or that it's real, so the displacements are unsettled and may be far off, and the sums at 50 to 200 K are less sure than the rest.", "The forces are those of its calculated antiferromagnetic order at 0 K."]}, "run_times": {"this_property": ["r²SCAN+rVV10 single point, 321 runs (spin-polarised): from 41 s (92 atoms, 24 k-points) to 5.8 min (184 atoms, 12 k-points) on 16 vCPUs, summing to 14 h.", "PBEsol+U single point, 3 runs (92 atoms, spin-polarised): from 25 s (12 k-points) to 63 s (32 k-points) on 16 vCPUs (Intel Xeon), summing to 1.9 min.", "PBEsol+U search for the lowest filling of the orbitals (92 atoms, 4 k-points, spin-polarised, light settings): 37 s on 16 vCPUs (Intel Xeon).", "PBEsol+U relaxation, 2 runs (92 atoms, spin-polarised): 81 s (36 k-points, 2 steps) and 1.8 min (16 k-points, 11 steps) on 16 vCPUs (Intel Xeon).", "PBEsol+U single point with band energies, 2 runs (92 atoms, 36 k-points, spin-polarised): 1.9 min (bands at 31 k-points) and 2.8 min (bands at 57 k-points) on 16 vCPUs (Intel Xeon).", "PBEsol+U DFPT permittivity and Born charges with their ground state (92 atoms, 24 k-points, further k-points of its own for the field's response, spin-polarised): 7.4 min on 16 vCPUs (Intel Xeon).", "phonopy, phonon spectrum and thermal properties from given force constants (46 atoms): 12 s on 4 vCPUs (AMD EPYC).", "phonopy, phonon density of states from given force constants (46 atoms): 4 s on 4 vCPUs (AMD EPYC).", "phonopy, phonon dispersion from given force constants (46 atoms): 2 s on 4 vCPUs (AMD EPYC).", "Together these used 232 vCPU-hours."]}}